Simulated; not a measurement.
{"kind": "a ferroelectric domain wall's energy and its barrier to moving", "material": "SiC", "phase": "wurtzite (P6₃mc), whose non-polar parent has flat hexagonal layers. That phase is assumed, and needn't be the stable one, nor switch in practice", "condition": "on its own relaxed lattice", "wall": "180° wall on (21-30), an IDB* with a kink every 2½ cells, whose step moves those kinks", "method": "Plane-wave PAW DFT at 0 K, with no applied field and no zero-point energy, in our DFT code, whose builds are named with the runs below. The main method is r²SCAN+rVV10, on whose forces the structures were relaxed. The periodic cell has 108 sites and two walls, and is 27 Å long. Its first two vectors are the single domain's, and its third was free. The two domains were joined at a plane and relaxed, from 3 starts. The learned potential PET-MAD then relaxed 15 shaken or shifted copies of one wall, and found no other low form that passed our tests. The step is a climbing elastic band of 7 images, on which one wall moves by 1.01 Å to its next like place, everywhere at once. PET-MAD relaxed 4 starting paths, and DFT 2 of them, with steps that the potential proposed. All that was done again in r²SCAN and PBEsol, each from its own relaxed crystal. The values in LDA and HSE06 are single points on the main method's structures, stretched to each one's own lattice, which tend to agree better than separate relaxations would. Our DFT code's energies are on a 4×3×1 k-mesh through Γ, where the relaxations had it shifted, at a cutoff of 390 eV. Its search for lower electronic states was on for each of those points, which were closed shells, without spin. A real wall moves far more easily, by small nuclei and with the help of heat.", "numerical_checks": "In a few early wurtzites and PbTiO₃, VASP's wall energies and barriers on the same structures lay within 3% of these. In 19 walls a search three times as wide changed no energy by over 0.1%, and lowered no barrier by over 3.4 mJ/m² (7%). In short cells of 17 wurtzites and PbTiO₃ the RPA's wall energies lay 3 to 14% over r²SCAN's, and its barriers within 9%. In AgI, CuI and CuBr its energies were 25 to 290% higher, and its barriers up to 41%. In nine fluorites its energies lay within 3%, but for the Pbca wall's, which were about 10 mJ/m² (35 to 71%) lower, and its barriers were up to 54% higher. In longer cells GaN's values moved by under 1%, and the energy and barrier of PbTiO₃'s 90° wall by 1.5 and 11%.", "series": ["Domain walls in SiC, on its own relaxed lattice, changing the wall", "The 180° wall on (21-30), an IDB* with a kink every 2½ cells, whose step moves those kinks, in bulk SiC that is strained across its polar axis, changing the biaxial strain", "The 180° wall on (21-30), an IDB* with a kink every 2½ cells, whose step moves those kinks, in crystals of the wurtzite family on their own lattices, changing the crystal"], "lab_check": "No measured barrier or binding energy was found, nor any directly measured wall energy, so those are unchecked. The main method met five of six marks on walls' structure and gap, which were set beforehand. At GaN's (10-10) wall one domain's Ga layers lie 7.5 pm along c from the other's N layers, against a measured 8 ± 1 (7% less), and the wall expands by 4.7 pm, against 0 ± 4, which is the miss (1.7% of the planes' spacing; Labat et al., doi:10.1021/acsnano.5b03857). That plane is lower than (11-20), as is seen. The gap there is unchanged within 0.4%, where luminescence suggests a fall of 0.55% (arXiv:1607.04036). That met its mark only barely, so small changes of a gap shouldn't be trusted. In GaN with 31% Sc, the steps between facing columns are 2% larger for the metals, and 15% smaller for N, than those imaged in a film that its authors modelled at that share (arXiv:2312.08645).", "wall_energy_mJ_per_m2": {"r²SCAN+rVV10": 540.9, "r²SCAN": 522.4, "PBEsol": 536.7, "LDA": 556.8, "HSE06": 545.2}, "barrier_to_one_step_mJ_per_m2": {"r²SCAN+rVV10": 382.8, "r²SCAN": 383.4, "PBEsol": 355.3, "LDA": 366.2, "HSE06": 389.8}, "agreement": "The methods agree on the sign of the wall's energy, and span 6% of the largest value. The methods agree on the sign of the barrier, and span 9% of the largest value.", "frame": "The wall lies in the xy plane, with the domain A above it and B below, and a step moves it upwards, so that B grows. From the non-polar parent, A's cations are shifted against its anions towards +x, and B's towards −x, and at a 90° wall both towards +z as well. A row is a line of atoms along x.", "in_r²SCAN+rVV10": {"single_domain": {"lattice_Å": {"a": 3.072, "c": 5.044}, "change_of_polarisation_as_the_wall_passes_by_Berry_phases_µC_per_cm2": 382.8}, "expansion_across_the_wall_pm": 3, "offset_of_A's_cation_lattice_from_B's_along_x_and_y_pm": [75, 0], "rows_across_the_wall": {"columns": "element, height above the wall (Å), shift along x (Å) from the middle of its three anions in the basal plane and the two along c", "rows": ["Si -6.4 -0.627", "Si -5.7 -0.627", "Si -5.4 -0.627", "Si -4.7 -0.625", "Si -4.4 -0.629", "Si -3.7 -0.627", "Si -3.4 -0.630", "Si -2.7 -0.632", "Si -2.3 -0.634", "Si -1.7 -0.636", "Si -1.3 -0.525", "Si -0.7 -0.527", "Si -0.3 -0.529", "Si 0.3 0.529", "Si 0.7 0.527", "Si 1.3 0.525", "Si 1.7 0.636", "Si 2.3 0.634", "Si 2.7 0.632", "Si 3.4 0.630", "Si 3.7 0.627", "Si 4.4 0.629", "Si 4.7 0.625", "Si 5.4 0.627", "Si 5.7 0.626", "Si 6.4 0.627", "Si 6.7 0.627"]}, "bonds_and_charges": {"about": "An ion's neighbours are the counter-ions within 1.27 times the mean of its three shortest bonds.", "in_a_domain": {"Si": {"ions_by_number_of_neighbours": {"4": 2}, "shortest_mean_longest_bond_Å": [1.881, 1.885, 1.896], "least_and_most_Bader_charge": [2.9, 2.9]}, "C": {"least_and_most_Bader_charge": [-2.9, -2.9]}}, "within_2.9_Å_of_the_wall": {"Si": {"ions_by_number_of_neighbours": {"4": 12}, "shortest_mean_longest_bond_Å": [1.848, 1.875, 1.901], "least_and_most_Bader_charge": [2.91, 2.92]}, "C": {"least_and_most_Bader_charge": [-2.92, -2.91]}}, "the_same_at_the_top_of_the_step": {"Si": {"ions_by_number_of_neighbours": {"3": 1, "4": 10}, "shortest_mean_longest_bond_Å": [1.823, 1.871, 1.933], "least_and_most_Bader_charge": [2.76, 2.94]}, "C": {"least_and_most_Bader_charge": [-2.94, -2.79]}}}, "step": {"wall's_area_in_the_cell_Å2": 41.0, "images'_energies_meV": [0, 311, 823, 983, 662, 983, 825, 296, 0], "share_of_the_step's_dipole_by_formal_charges": [0.0, 0.1, 0.21, 0.31, 0.5, 0.7, 0.79, 0.91, 1.0], "furthest_move": "Si, by 0.75 Å", "order": "The cell's 2 moving rows go one after another.", "field_that_would_tilt_every_image_below_the_start_to_first_order_MV_per_cm": 40.0}}, "in_r²SCAN": {"lattice_Å": {"a": 3.075, "c": 5.049}, "change_of_polarisation_as_the_wall_passes_by_Berry_phases_µC_per_cm2": 381.9}, "in_PBEsol": {"lattice_Å": {"a": 3.076, "c": 5.048}, "change_of_polarisation_as_the_wall_passes_by_Berry_phases_µC_per_cm2": 381.6}, "band_edges": {"about": "On the k-mesh, with the potentials lined up in the middles of the domains.", "r²SCAN+rVV10": {"gap_of_a_single_domain_eV": 2.663, "gap_of_the_cell_with_walls_eV": 2.73, "shifts_of_its_valence_and_conduction_edges_eV": [0.02, 0.08]}, "HSE06": {"gap_of_a_single_domain_eV": 3.209, "gap_of_the_cell_with_walls_eV": 3.28, "shifts_of_its_valence_and_conduction_edges_eV": [0.01, 0.08]}}, "structure_in_r²SCAN+rVV10": {"about": "The atoms within 5.5 Å of the plane where the domains were joined, in Å.", "cell": [[5.044, 0.0, 0.0], [0.0, 8.129, 0.0], [0.0, 2.902, 27.216]], "atoms": ["Si 2.067 4.645 -5.380", "C 0.172 4.645 -5.379", "Si -0.454 0.000 -4.706", "C 2.694 0.000 -4.707", "Si 2.066 1.743 -4.375", "C 0.171 1.743 -4.373", "Si -0.455 5.226 -3.703", "C 2.693 5.224 -3.703", "Si 2.066 6.965 -3.370", "C 0.171 6.967 -3.364", "Si -0.457 2.322 -2.694", "C 2.700 2.328 -2.699", "Si 2.063 4.062 -2.361", "C 0.177 4.059 -2.363", "Si -0.460 7.554 -1.684", "C 2.704 7.547 -1.691", "Si 2.069 1.148 -1.396", "C 0.169 1.151 -1.391", "Si -0.455 4.678 -0.713", "C 2.696 4.664 -0.715", "Si 2.068 6.370 -0.383", "C 0.174 6.384 -0.380", "Si 0.292 1.758 0.384", "C 2.185 1.745 0.381", "Si 2.815 3.451 0.714", "C -0.336 3.465 0.716", "Si 0.291 6.981 1.397", "C 2.191 6.978 1.392", "Si 2.820 0.575 1.685", "C -0.345 0.582 1.692", "Si 0.297 4.067 2.362", "C 2.183 4.070 2.364", "Si 2.817 5.806 2.695", "C -0.340 5.801 2.700", "Si 0.294 1.164 3.371", "C 2.189 1.162 3.366", "Si 2.815 2.903 3.704", "C -0.334 2.905 3.704", "Si 0.294 6.386 4.377", "C 2.189 6.386 4.374", "Si 2.814 8.129 4.707", "C -0.334 8.128 4.708", "Si 0.293 3.484 5.380", "C 2.188 3.484 5.380"]}, "run_times": ["r²SCAN+rVV10 relaxation of the unit cell in our DFT code, with starts or steps proposed by the learned potential PET-MAD, and its Berry phases (4 atoms): 21 s on 8 vCPUs (AMD EPYC).", "r²SCAN+rVV10 relaxations and elastic bands of a clean wall in our DFT code, with starts or steps proposed by the learned potential PET-MAD (108 atoms): 721 s on 16 vCPUs (AMD EPYC).", "r²SCAN+rVV10 single points in our DFT code, with a search for lower electronic states (108 atoms): 45 s on 16 vCPUs (AMD EPYC).", "LDA relaxation of the unit cell in our DFT code, with starts or steps proposed by the learned potential PET-MAD, and its Berry phases (4 atoms): 16 s on 8 vCPUs (AMD EPYC).", "LDA single points in our DFT code, with a search for lower electronic states (108 atoms): 40 s on 16 vCPUs (Intel Xeon).", "HSE06 relaxation of the unit cell in our DFT code, with starts or steps proposed by the learned potential PET-MAD (4 atoms): 16 s on 8 vCPUs (AMD EPYC).", "HSE06 single points in our DFT code, with a search for lower electronic states (108 atoms): 28 s on one H200.", "r²SCAN relaxation of the unit cell in our DFT code, with starts or steps proposed by the learned potential PET-MAD, and its Berry phases (4 atoms): 21 s on 8 vCPUs (AMD EPYC).", "r²SCAN relaxations and elastic bands of a clean wall in our DFT code, with starts or steps proposed by the learned potential PET-MAD (108 atoms): 629 s on 16 vCPUs (AMD EPYC).", "r²SCAN single points in our DFT code, with a search for lower electronic states (108 atoms): 40 s on 16 vCPUs (AMD EPYC).", "PBEsol relaxation of the unit cell in our DFT code, with starts or steps proposed by the learned potential PET-MAD, and its Berry phases (4 atoms): 19 s on 8 vCPUs (AMD EPYC).", "PBEsol relaxations and elastic bands of a clean wall in our DFT code, with starts or steps proposed by the learned potential PET-MAD (108 atoms): 566 s on 16 vCPUs (AMD EPYC).", "PBEsol single points in our DFT code, with a search for lower electronic states (108 atoms): 37 s on 16 vCPUs (Intel Xeon)."]}